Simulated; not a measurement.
{"formula": "NaSm2IrO6", "space_group": "P2_1/c", "property": "orbital make-up of the electronic states", "method": {"name": "r²SCAN, with Löwdin's projections of the states", "program": "our DFT code", "known_error": "In our tests on 61 crystals, our DFT code and VASP agreed within 0.05 eV on a centre and 1 point on a share nine times in ten, but another choice of orbitals often changes a share by 10 to 60% of itself, and typically moves a centre by 0.1 eV, or by 0.3 for an early metal's d and 0.7 for a metal's p."}, "notes": ["Our DFT code projects the states on free atoms' orbitals, made orthogonal by Löwdin's method, and our own script averages over energy, so counts and shares are approximate.", "A shell's centre is the mean energy of the middle 80% of its filled states, over all its element's atoms, and its marks are the means around their 10% and 90% points. Its count includes its share of the bonds, so a formally empty shell has one too.", "What a shell has below the lowest energy that is counted, as in the 2s bands of N, O and F, is left out, so its count can be short.", "Energies are from the valence-band top, and states are counted down to −12 eV. A shell may have gaps between its marks, so its centre is a mean and needn't be a level. Weight in a distant band can pull a mark far out, and the centre too.", "The shares of the highest filled and the lowest empty state are means over any states that are degenerate with them. Those within 0.3 eV can differ, since a flatter band nearby can outweigh that state.", "The rest of the states lies in shells that aren't named, such as most elements' outer s, or in no orbital, as between the atoms. Most metals' empty p shells aren't projected on, so their neighbours' counts and shares take in part of that weight.", "The d shell of Sm is wide enough to take in part of the neighbours' states, so its weight in the filled states can be too high.", "These states are calculated without spin–orbit coupling, which would split Ir 5d.", "The remaining notes are on the crystal's structure and ground state.", "Sm is calculated as trivalent, with its 4f electrons held in the core, so their moment and levels are left out. Its PAW file is pslibrary's, regenerated with an added f projector that was set by agreement with VASP.", "Sm's empty 4f level may really lie below the conduction band, and narrow the gap.", "The ground state's values with spin–orbit coupling are our DFT code's without it, plus the changes that VASP finds in r²SCAN, since our DFT code can't add it with our PAW files that hold 4f electrons in the core.", "The magnetic orders were compared without spin–orbit coupling, which is strong on Ir, and can change which is lowest.", "r²SCAN can choose the wrong magnetic order, or give one to a crystal that really has none."], "caution": "The crystal's structure or ground state is in some doubt; see the notes after the results.", "values": {"filled_shells": {"Sm 5d": {"electrons_per_atom": 1.2, "centre_eV": -3.92, "lower_mark_eV": -6.2, "upper_mark_eV": -1.8}, "Ir 5d": {"electrons_per_atom": 6.3, "centre_eV": -4.53, "lower_mark_eV": -6.6, "upper_mark_eV": -0.3}, "O 2p": {"electrons_per_atom": 4.9, "centre_eV": -3.44, "lower_mark_eV": -6.1, "upper_mark_eV": -1.6}}, "shares_within_0.3_eV_of_the_valence_band_top_percent": {"Ir 5d": 52, "O 2p": 41, "Sm 5d": 4, "the rest": 3}, "shares_within_0.3_eV_of_the_conduction_band_bottom_percent": {"Ir 5d": 56, "O 2p": 37, "Sm 5d": 4, "the rest": 3}, "shares_of_the_highest_filled_state_percent": {"Ir 5d": 51, "O 2p": 43, "Sm 5d": 4, "the rest": 2}, "shares_of_the_lowest_empty_state_percent": {"Ir 5d": 57, "O 2p": 34, "Sm 5d": 5, "the rest": 4}}, "structure": {"cell": {"a": 5.448, "b": 5.865, "c": 9.416, "beta": 123.02}, "sites": [["Na", "2a", 0, 0, 0], ["Sm", "4e", 0.2219, 0.0755, 0.7432], ["Ir", "2d", 0.5, 0, 0.5], ["O", "4e", 0.1446, 0.1739, 0.4447], ["O", "4e", 0.2752, 0.7203, 0.4319], ["O", "4e", 0.3878, 0.0523, 0.2633]], "relaxed_in": "r²SCAN", "starting_structure": "a measured one from the Crystallography Open Database"}, "ground_state": {"method": "r²SCAN", "program": "our DFT code", "energy_above_hull_meV_per_atom": 5, "magnetic_order_without_4f_moments": "antiferromagnetic"}, "notes_on_the_results": {"notes": ["The remaining notes are on the crystal's structure and ground state.", "The ground state's band edges weren't searched for again with spin–orbit coupling, so its gap with that may be too wide.", "Without a U, the gap in r²SCAN of a compound with moments on an open d shell can be several times too narrow.", "By the formula's charges, its Ir has four 5d electrons, and in an octahedron spin–orbit coupling usually leaves such an ion with no moment (J = 0). So the real crystal may well have no moments on Ir, and no order of them. In our tests K₂OsBr₆ and Ba₂YIrO₆ kept their moments even with the coupling, though both are really non-magnetic (Warzanowski et al., doi:10.1103/PhysRevB.108.125120, 2023; and Hammerath et al., arXiv:1707.06027, 2017)."]}, "run_times": {"this_property": ["Our DFT code, r²SCAN single point with density of states (40 atoms, 80 k-points, 420-point k-mesh for the density of states, spin-polarised): 3.2 min on 16 vCPUs (AMD EPYC)."]}}